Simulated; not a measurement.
{"formula": "NbMnRuRh", "space_group": "F-43m", "property": "plasma frequency and Fermi velocity", "method": {"name": "r²SCAN", "program": "The DFT code and BoltzTraP2 26.3.1", "known_error": "In our tests on 28 metals, its plasma frequencies missed the measured ones by 13% in the median and were mostly too high, most of all in the magnets Fe and FeSn, at 1.7 and 2.6 times the measured."}, "notes": ["BoltzTraP2 interpolated the bands from 286 irreducible k-points. The sums over the Fermi surface are at 300 K, without spin–orbit coupling. The plasma frequency is Drude's, unscreened. All electrons are taken to have one mean free path λ, which isn't calculated. Correlations that make electrons heavier are left out.", "These are the figures of the magnetic order that is given, and can change much with that order.", "The remaining notes are on the crystal's structure and ground state.", "r²SCAN can give a metal moments that are too large, or that the real one lacks, and can choose the wrong order."], "values": {"plasma_frequency_eV": 3.34, "rms_fermi_velocity_1e5_m_per_s": 5.83, "resistivity_times_mean_free_path_1e-16_ohm_m2": 27.4, "spin_polarisation_of_current_percent": -2}, "structure": {"cell": {"a": 6.206}, "sites": [["Nb", "4a", 0, 0, 0], ["Mn", "4b", 0.5, 0.5, 0.5], ["Ru", "4c", 0.25, 0.25, 0.25], ["Rh", "4d", 0.75, 0.75, 0.75]], "relaxed_in": "r²SCAN", "starting_structure": "a calculated one from the Alexandria database"}, "ground_state": {"method": "r²SCAN", "program": "dft", "energy_above_hull_meV_per_atom": 0, "magnetic_order": "ferromagnetic"}, "notes_on_the_results": {"notes": ["The mean plasma frequency is 2.33 eV for the majority spin and 2.39 eV for the minority spin, which add in squares. In these sums the two spins have 0.09 and 0.10 states per eV and atom, with root-mean-square velocities of 5.99 and 5.70 × 10⁵ m/s. With one relaxation time, the current's spin polarisation is 2%, in favour of the minority spin."]}, "run_times": {"this_property": ["r²SCAN single point with band energies, 5 runs (4 atoms, 15×15×15 k-mesh, spin-polarised): from 19 s (bands at 56 k-points) to 78 s (bands at 320 k-points) on 4 vCPUs (Intel Xeon), summing to 4.0 min.", "BoltzTraP2, band interpolation and Boltzmann transport, 3 runs (4 atoms): from 11 s (8 bands, 56 irreducible k-points) to 13 s (9 bands, 286 irreducible k-points) on 4 vCPUs (Intel Xeon), summing to 35 s.", "Together these used 18 vCPU-minutes."]}}